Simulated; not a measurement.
{"formula": "HgAsS2", "space_group": "C2", "property": "Bader charges", "method": {"name": "r²SCAN+rVV10, with Bader's analysis of the density", "program": "our DFT code", "known_error": "In our tests on over 100 crystals, our DFT code's and VASP's mean charges of an element differed by 0.01 e in the median, and by about 0.3 e at most, in perchlorates, where our DFT code's match a calculation with all the electrons."}, "notes": ["A Bader charge is not an oxidation state: in a salt it's usually smaller, and in an alloy it also counts how the atoms share the space.", "Our own script averages the atoms' charges, and gives any maximum of the density on a bond between two like atoms of a non-metal or metalloid to those atoms.", "The values leave out spin–orbit coupling.", "The remaining notes are on the crystal's structure and ground state.", "The gap in r²SCAN+rVV10 is typically 20 to 30% too narrow, by our tests."], "structure": {"cell": {"a": 12.001, "b": 5.678, "c": 6.574, "beta": 119.54}, "sites": [["Hg", "4c", 0.1947, 0, 0.1551], ["As", "4c", 0.0449, 0.6039, 0.3638], ["S", "4c", 0.0657, 0.9957, 0.3409], ["S", "4c", 0.1439, 0.5192, 0.9641]], "relaxed_in": "r²SCAN+rVV10", "starting_structure": "a calculated one from the Alexandria database"}, "values": {"mean_charges_e": {"Hg": 0.58, "As": 0.58, "S": -0.58}, "mean_basin_volumes_Å3": {"Hg": 23.9, "As": 21.1, "S": 26.2}}, "ground_state": {"method": "r²SCAN+rVV10", "program": "our DFT code", "energy_above_hull_meV_per_atom": 47, "magnetic_order": "none"}, "run_times": {"this_property": ["Our DFT code, r²SCAN+rVV10 single point with Bader charges (8 atoms, 240 k-points): 48 s on 4 vCPUs (Intel Xeon)."]}}